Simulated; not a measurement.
{"formula": "CaAgIn3", "space_group": "I4mm", "property": "relaxed structure and formation energy", "method": {"name": "r²SCAN", "program": "dft", "known_error": "On alloys and other crystals with few anions or none in our tests, it missed measured formation enthalpies by 0.05 eV per atom and volumes by 1.5% on average. Its competing phases and elements may have used any of our builds. Put on one zero, their energies agreed within 0.13 meV per atom in nine of ten, but about one magnetic run in fifty ended in another state."}, "notes": ["A learned potential took the relaxation's first steps, and DFT finished it. No distortion of lower symmetry was looked for, except any that an order of spins or orbitals brings, so the crystal may be unstable against one.", "The hull is built from a list of measured and predicted phases of these elements, in the same method. Most of those were relaxed by a learned potential and then loosely by DFT, which in a few left the potential's cell as it was.", "In our tests the cohesive energies of 22 transition metals missed by 0.4 eV per atom on average, and a compound carries its elements' errors in proportion.", "The states at the Fermi level are averaged over about 0.1 eV.", "A label such as In1 counts that element's sites, in the structure's order.", "The formation energy is relative to fcc Ca, fcc Ag and tetragonal In.", "Our list of phases has no other structure of this formula, so none was compared."], "values": {"formation_energy_eV_per_atom": -0.35, "energy_above_hull_meV_per_atom": 34, "cohesive_energy_eV_per_atom": 2.78, "band_gap_eV": 0.0, "states_at_fermi_level_per_eV_per_atom": 0.29, "unenhanced_sommerfeld_coefficient_mJ_per_K2_per_mol_of_atoms": 0.68, "density_g_per_cm3": 6.44, "volume_Å3_per_atom": 25.4, "magnetic_order": "none", "dimensions_of_bonding": 3, "is_polar": true, "nearest_neighbours_Å": {"Ag–In": 2.68, "Ca–Ag": 3.35}, "neighbours": {"Ca": "4 Ag at 3.35 Å and 8 In (4 at 3.47 and 4 at 3.71 Å)", "Ag": "5 In (1 at 2.68 and 4 at 2.84 Å) and 4 Ca at 3.35 Å", "In1": "1 Ag at 2.68 Å, 4 In at 2.99 Å and 4 Ca at 3.47 Å", "In2": "2 Ag at 2.84 Å, 6 In (2 at 2.99 and 4 at 3.13 Å) and 2 Ca at 3.71 Å"}, "lowest_mixture_of_other_formulas": [{"formula": "CaIn2", "space_group": "P6_3/mmc", "share_of_atoms": 0.525, "formation_energy_eV_per_atom": -0.594, "structure_is_from": "the Materials Project"}, {"formula": "CaAg6In6", "space_group": "Immm", "share_of_atoms": 0.325, "formation_energy_eV_per_atom": -0.192, "structure_is_from": "Alexandria"}, {"formula": "AgIn2", "space_group": "Fm-3m", "share_of_atoms": 0.15, "formation_energy_eV_per_atom": -0.066, "structure_is_by_analogy": true}], "energy_above_that_mixture_meV_per_atom": 34}, "structure": {"cell": {"a": 4.432, "c": 12.93}, "sites": [["Ca", "2a", 0, 0, 0], ["Ag", "2a", 0, 0, 0.4078], ["In", "2a", 0, 0, 0.6152], ["In", "4b", 0, 0.5, 0.2703]], "relaxed_in": "r²SCAN", "before_relaxation": {"source": "a calculated one from the Alexandria database", "space_group": "I4mm", "cell": {"a": 4.456, "c": 13.123}, "sites": [["Ca", "2a", 0, 0, 0], ["Ag", "2a", 0, 0, 0.4099], ["In", "2a", 0, 0, 0.6165], ["In", "4b", 0, 0.5, 0.2713]]}}, "notes_on_the_results": {"notes": ["The AgIn₂ in the mixture lies 19 meV per atom below a measured form, which is in space group I4/mcm (COD 1509415).", "No moments survive from a start with parallel spins."]}, "run_times": {"relaxation_and_ground_state": ["The learned potential PET-MAD, first guess at the structure, which DFT may not use (5 atoms): 8 s on 4 vCPUs (AMD EPYC).", "r²SCAN single point, 4 runs (5 atoms): from 6 s (243 k-points, light settings) to 14 s (800 k-points) on 4 vCPUs (AMD EPYC), summing to 38 s.", "r²SCAN relaxation (5 atoms, 288 k-points, 8 steps): 20 s on 4 vCPUs (AMD EPYC).", "r²SCAN single point with band energies (5 atoms, 400 k-points, bands at 172 k-points): 24 s on 4 vCPUs (AMD EPYC).", "Together these used 6.0 vCPU-minutes."]}}